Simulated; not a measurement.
{"formula": "Hf3ZnN", "space_group": "C2/m", "property": "electric field gradients and quadrupole couplings", "method": {"name": "r²SCAN", "program": "dft", "known_error": "In our tests on 74 crystals, 83 quadrupole couplings of various elements lay typically 10% from the measured ones, and within 25% four times in five, though small ones can be far off."}, "notes": ["The gradients are for atoms at rest. Vzz is the tensor's principal value of largest size. A coupling is the size of eQVzz/h, for the isotope's tabulated quadrupole moment Q (Stone, IAEA, INDC(NDS)-0833, 2021). A site's number counts its element's sites in the structure's order.", "Spin–orbit coupling is left out, which can move the gradients at and beside Hf. In our tests it moved some heavy elements' by next to nothing, and Bi's in Bi₂Se₃ by over half."], "caution": "Some of these results are doubtful; see the notes after them.", "structure": {"cell": {"a": 10.244, "b": 4.526, "c": 7.696, "beta": 112.63}, "sites": [["Hf", "4i", 0.11, 0, 0.2057], ["Hf", "4i", 0.1495, 0, 0.6534], ["Hf", "4i", 0.3571, 0, 0.0688], ["Zn", "4i", 0.4047, 0, 0.5688], ["N", "4i", 0.1206, 0, 0.923]], "relaxed_in": "r²SCAN", "starting_structure": "a calculated one from the Alexandria database"}, "values": {"sites": {"Hf1": {"Vzz_1e21_V_per_m2": 21.1, "asymmetry": 0.7, "isotope": "177Hf", "quadrupole_coupling_size_MHz": 1715, "highest_NQR_line_MHz": 348}, "Hf2": {"Vzz_1e21_V_per_m2": -18.6, "asymmetry": 0.21, "isotope": "177Hf", "quadrupole_coupling_size_MHz": 1514, "highest_NQR_line_MHz": 323}, "Hf3": {"Vzz_1e21_V_per_m2": 13.0, "asymmetry": 0.66, "isotope": "177Hf", "quadrupole_coupling_size_MHz": 1057, "highest_NQR_line_MHz": 216}, "Zn": {"Vzz_1e21_V_per_m2": -4.66, "asymmetry": 0.67, "isotope": "67Zn", "quadrupole_coupling_size_MHz": 13.7, "highest_NQR_line_MHz": 3.84}, "N": {"Vzz_1e21_V_per_m2": -0.78, "asymmetry": 0.96, "Vzz_axis": "at 74° to its shortest bond (to Hf)", "isotope": "14N", "quadrupole_coupling_size_MHz": 0.386, "highest_NQR_line_MHz": 0.382}}}, "ground_state": {"method": "r²SCAN", "program": "dft", "energy_above_hull_meV_per_atom": 75, "magnetic_order": "none"}, "notes_on_the_results": {"notes": ["By Löwdin's projections, N's p orbital along the axis of Vzz holds 1.41 electrons, and the two across it 1.39 each on average. These counts move charge from anions to cations, so they compare only between sites with like neighbours, and to about 0.03 electron. In our tests an imbalance of under 0.2 electron followed the gradient poorly.", "At Hf1, Hf2, Hf3 and Zn, a coarser mesh of k-points may change the gradient by up to a quarter, or by 0.04 × 10²¹ V/m² where it is small.", "Where the asymmetry is near 1, Vzz's sign and axis say little.", "The remaining notes are on the crystal's structure and ground state.", "The crystal lies 75 meV per atom above another structure of this formula, one from the Materials Project in space group Cmcm."]}, "run_times": {"this_property": ["r²SCAN single point with electric field gradients, 2 runs (10 atoms): 37 s (1,176 k-points) and 59 s (2,673 k-points) on 16 vCPUs (AMD EPYC).", "r²SCAN single point (10 atoms, 576 k-points): 21 s on 16 vCPUs (AMD EPYC).", "Together these used 31 vCPU-minutes."]}}